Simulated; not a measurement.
{"formula": "Ba2PdGa2", "space_group": "C2/m", "property": "plasma frequency and Fermi velocity", "method": {"name": "r²SCAN", "program": "The DFT code and BoltzTraP2 26.3.1", "known_error": "In our tests on 28 metals, its plasma frequencies missed the measured ones by 13% in the median and were mostly too high, most of all in the magnets Fe and FeSn, at 1.7 and 2.6 times the measured."}, "notes": ["BoltzTraP2 interpolated the bands from 551 irreducible k-points. The sums over the Fermi surface are at 300 K, without spin–orbit coupling. The plasma frequency is Drude's, unscreened. All electrons are taken to have one mean free path λ, which isn't calculated. Correlations that make electrons heavier are left out."], "values": {"plasma_frequency_eV": 2.93, "rms_fermi_velocity_1e5_m_per_s": 3.69, "resistivity_times_mean_free_path_1e-16_ohm_m2": 22.8, "lowest_plasma_frequency_eV": 1.83, "highest_plasma_frequency_eV": 3.99, "resistivity_times_mean_free_path_along_best_axis_1e-16_ohm_m2": 12.7, "resistivity_times_mean_free_path_along_worst_axis_1e-16_ohm_m2": 50.5}, "structure": {"cell": {"a": 12.575, "b": 4.359, "c": 11.949, "beta": 116.41}, "sites": [["Ba", "4i", 0.0101, 0, 0.1576], ["Ba", "4i", 0.1884, 0, 0.6132], ["Pd", "4i", 0.3048, 0, 0.1661], ["Ga", "4i", 0.2965, 0, 0.9428], ["Ga", "4i", 0.4904, 0, 0.6215]], "relaxed_in": "r²SCAN", "starting_structure": "a calculated one from the Alexandria database"}, "ground_state": {"method": "r²SCAN", "program": "dft", "energy_above_hull_meV_per_atom": 74, "magnetic_order": "none"}, "notes_on_the_results": {"notes": ["The plasma frequency is 3.99 eV along b, 2.53 at 14° from [101] and 1.83 at 10° from [10−1], with a root mean square of 2.93. On their own k-mesh, these sums have 0.71 states per eV and atom at the Fermi level.", "The resistivity times λ is 12.7 × 10⁻¹⁶ Ω m² along b, 29.9 at 7° from [101] and 50.5 at 4° from [10−1], with a harmonic mean of 22.8."]}, "run_times": {"this_property": ["r²SCAN single point with band energies, 5 runs (10 atoms, 180 k-points): from 9 s (bands at 82 k-points) to 40 s (bands at 551 k-points) on 16 vCPUs, summing to 1.8 min.", "BoltzTraP2, band interpolation and Boltzmann transport, 3 runs (10 atoms, 8 bands): from 3 s (82 irreducible k-points) to 4 s (184 irreducible k-points) on 4 vCPUs (AMD EPYC), summing to 10 s.", "Together these used 30 vCPU-minutes."]}}